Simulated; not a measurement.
{"formula": "Na2LiMgH5", "space_group": "Cmc2_1", "property": "refractive index and optical absorption", "method": {"name": "r²SCAN by independent particles, moved to HSE06's gap, without excitons, local fields, phonons or spin–orbit coupling", "program": "dft", "known_error": "In our tests on 54 crystals with direct gaps over 1.2 eV, it missed the refractive index measured below the gap by 3% on average, while Abbe numbers were about a quarter too high, and absorption near the edge was often only half the measured."}, "notes": ["The onsets share the error of HSE06's gap. In our tests on 150 semiconductors to which it gave 1 to 4 eV, HSE06 missed the measured gap by 0.3 eV on average, and was up to about 1 eV too narrow in ionic ones.", "Coordinates of k are in the reciprocal axes of the conventional cell.", "The remaining notes are on the crystal's structure and ground state.", "The gap in r²SCAN is typically 20 to 30% too narrow, by our tests."], "values": {"refractive_index_at_long_wavelengths": 1.75, "electronic_permittivity": 3.05, "refractive_index_at_589_nm": 1.8, "refractive_index_at_589_nm_by_polarisation": {"along a": 1.8, "along b": 1.79, "along c": 1.81}, "birefringence_at_long_wavelengths": 0.012, "birefringence_at_589_nm": 0.016, "abbe_number": 19, "onset_of_direct_absorption_at_1_per_μm_eV": 3.83, "onset_above_band_gap_eV": 0.08, "onset_of_direct_absorption_at_10_per_μm_eV": 5.13, "direct_absorption_at_589_nm_per_μm": 0, "efficiency_of_an_ideal_solar_cell_0.5_μm_thick_by_direct_absorption_percent": 0.2}, "structure": {"cell": {"a": 3.239, "b": 12.491, "c": 10.392}, "sites": [["Na", "4a", 0, 0.1024, 0], ["Na", "4a", 0, 0.1527, 0.3815], ["Li", "4a", 0, 0.2275, 0.6497], ["Mg", "4a", 0, 0.458, 0.2181], ["H", "4a", 0, 0.0618, 0.6341], ["H", "4a", 0, 0.2774, 0.0182], ["H", "4a", 0, 0.3085, 0.2669], ["H", "4a", 0, 0.3879, 0.6695], ["H", "4a", 0, 0.499, 0.8918]], "relaxed_in": "r²SCAN", "starting_structure": "a calculated one from the Alexandria database"}, "ground_state": {"method": "r²SCAN", "program": "dft", "energy_above_hull_meV_per_atom": 58, "magnetic_order": "none"}, "notes_on_the_results": {"notes": ["Every transition is moved up by 0.48 eV, which makes the least direct gap 3.79 eV, as in HSE06. The band gap in HSE06 is 3.75 eV, and without phonons nothing is absorbed between the two.", "The transition across r²SCAN's least direct gap, at a point near k = (0.52, 0, 0), is weak: its Kane energy 2|p|²/m is 0.16 eV, as a mean over polarisations (0.38 along a, 0.00 along b and 0.10 along c). The first transition at that point whose mean Kane energy is 1 eV or more lies 1.93 eV higher.", "Some polarisation reaches 1 per μm at 3.80 eV, and at 4.10 eV all of them do, a spread of 0.29 eV. By axis, it is first reached at 3.80 eV along a, 4.10 eV along b and 4.09 eV along c.", "Up to 11 eV, the mean ε₂, smoothed by 0.1 eV, has a peak of 8.1 at 6.8 eV."]}, "run_times": {"this_property": ["HSE06 single point with band energies (18 atoms, 24 k-points, bands at 5 k-points): 14 s on 16 vCPUs (Intel Xeon).", "r²SCAN single point with independent-particle optics (18 atoms, 96 k-points, 85 bands, k·p interpolation between the k-points): 79 s on 4 vCPUs (Intel Xeon).", "r²SCAN single point with independent-particle optics (18 atoms, 96 k-points, 1 k-point for the optics, 27 empty bands): 29 s on 4 vCPUs (Intel Xeon).", "Together these used 11 vCPU-minutes."]}}